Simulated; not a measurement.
{"formula": "FeRhF6", "space_group": "P-31c", "property": "electric field gradients and quadrupole couplings", "method": {"name": "r²SCAN+U (U = 2.5 eV on Fe)", "program": "dft", "known_error": "In our tests on 74 crystals, none a known magnet or with a U, 83 quadrupole couplings lay typically 10% from the measured ones, but small ones can be far off, and in four salts with nearly degenerate d orbitals Fe's Mössbauer splittings were mostly 1.6 to 3 times too large."}, "notes": ["The gradients are for atoms at rest. Vzz is the tensor's principal value of largest size.", "The gradients are those of the magnetic state, whose order, uneven filling of the orbitals or slight distortion can give a site a gradient or an asymmetry that the structure's symmetry forbids. Where it makes a site's atoms differ, the largest is given.", "The remaining notes are on the crystal's structure and ground state.", "In our tests on five chlorides and bromides, the gap in r²SCAN with a U was up to 1.5 eV too narrow. We have tested no fluoride, whose gap may be several eV too narrow.", "r²SCAN+U can choose the wrong magnetic order, or give one to a crystal that really has none."], "structure": {"cell": {"a": 4.902, "c": 9.137}, "sites": [["Fe", "2c", "1/3", "2/3", 0.25], ["Rh", "2b", 0, 0, 0], ["F", "12i", 0.0196, 0.3378, 0.1257]], "relaxed_in": "r²SCAN+U (U = 2.5 eV on Fe)", "starting_structure": "a calculated one from the Alexandria database"}, "values": {"sites": {"Fe": {"Vzz_1e21_V_per_m2": -1.65, "asymmetry": 0.0}, "Rh": {"Vzz_1e21_V_per_m2": 0.196, "asymmetry": 0.0}, "F": {"Vzz_1e21_V_per_m2": 16.4, "asymmetry": 0.31, "Vzz_axis": "towards a neighbouring Rh"}}}, "ground_state": {"method": "r²SCAN+U", "program": "dft", "energy_above_hull_meV_per_atom": 27, "magnetic_order": "ferromagnetic"}, "notes_on_the_results": {"notes": ["By Löwdin's projections, F's p orbital along the axis of Vzz holds 1.73 electrons, and the two across it 1.95 each on average. These counts move charge from anions to cations, so they compare only between sites with like neighbours, and to about 0.03 electron. In our tests such counts followed large changes of a gradient, but not always those of about 10%.", "The remaining notes are on the crystal's structure and ground state.", "Another structure of this formula, one built by analogy with a form of NiRhF₆, in space group R-3, lies 5 meV per atom below the crystal."]}, "run_times": {"this_property": ["r²SCAN+U single point with electric field gradients (16 atoms, 256 k-points, spin-polarised): 14 s on 16 vCPUs (AMD EPYC).", "r²SCAN+U single point (16 atoms, 256 k-points, spin-polarised): 15 s on 16 vCPUs (AMD EPYC).", "Together these used 7.7 vCPU-minutes."]}}